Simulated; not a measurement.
{"material": "CuAu(101) on RhSi(110) (FeSi structure)", "family": "metal films on silicides and a germanide", "design": {"metal": "CuAu(101)", "substrate": "RhSi(110)"}, "interface": "CuAu(101) on RhSi(110) (FeSi structure)", "metal_structure": "L1₀", "model": "A clean film on a clean face, at 0 K. It is strained to a common cell with at least six of its atoms to a layer, and never to a smaller one or a multiple of that, even where the two lattices match, so it usually meets the face at many different sites. The work of adhesion is the work to part them, or twice the metal's surface energy if that is less. The contact angle follows from it by the Young–Dupré equation.", "method": "r²SCAN+rVV10 with PAW at 450 eV, in the DFT code. The learned potential PET-MAD searched for the face's reconstruction and the film's placing, and DFT relaxed the lowest that it found, with the ceramic's lower half held and the film's outer layers rigid. There is no dipole correction. Each material's crystal and surface energy, and an insulator's band edges, were calculated once beforehand, and aren't among this design's timed runs.", "check_against_measurements": {"summary": "No measurement of wetting was found for these crystals, so the values are unchecked. On insulating oxides and halides, the same method's changes were 0.73 J/m² off, against 0.84 for predicting none.", "properties": {}}, "warnings": ["The film is perfectly ordered, and none of its elements is let gather at a face. Its contact angle is only formal."], "work_of_adhesion_J_per_m2": 2.58, "work_to_part_J_per_m2": 2.58, "work_to_part_before_sides_relax_J_per_m2": 2.83, "work_to_part_by_PET_MAD_J_per_m2": 2.08, "given_back_as_sides_relax_J_per_m2": {"film": 0.18, "ceramic": 0.06}, "contact_angle_degrees": 33, "metal_surface_energy_J_per_m2": 1.41, "ceramic_surface_energy_mean_of_both_faces_J_per_m2": 1.93, "first_layer_above_highest_ceramic_atom_angstrom": 1.65, "first_layer_to_nearest_ceramic_atom": {"Au–Si": {"least_angstrom": 2.38, "mean_angstrom": 2.65, "film_atoms": 7, "film_atoms_near_the_least": 5, "near_means_within_angstrom": 0.35}, "Au–Rh": {"least_angstrom": 2.78, "mean_angstrom": 2.87, "film_atoms": 7, "film_atoms_near_the_least": 7, "near_means_within_angstrom": 0.35}, "Cu–Si": {"least_angstrom": 2.31, "mean_angstrom": 2.39, "film_atoms": 7, "film_atoms_near_the_least": 7, "near_means_within_angstrom": 0.35}, "Cu–Rh": {"least_angstrom": 2.6, "mean_angstrom": 2.82, "film_atoms": 7, "film_atoms_near_the_least": 6, "near_means_within_angstrom": 0.35}}, "in_the_top_angstrom_of_a_cell_of_the_bare_face": "2 Si and 1 Rh", "area_angstrom2": 92.6, "film_principal_strains": [0.03, -0.0047], "angle_as_laid_between_film_shortest_in_plane_bond_and_face_shortest_repeat_degrees": 31.2, "k_mesh": [5, 2, 1], "crystals": ["RhSi is indexed in P213, with a = 4.672 Å, as DFT relaxed it. It started from the Materials Project's entry mp-1483, which PET-MAD relaxed first.", "CuAu is indexed in P4/mmm, with a = 2.845 Å, c = 3.533 Å, as DFT relaxed it. It started from the Crystallography Open Database's entry 9004223, which PET-MAD relaxed first."], "structure_relaxed_by_PET_MAD": {"cell_angstrom": [[0.0, 4.672, 0.0], [-19.824, 0.0, 0.0], [0.0, 0.0, 28.626]], "elements": ["Si", "Si", "Si", "Si", "Si", "Si", "Rh", "Rh", "Rh", "Rh", "Rh", "Rh", "Rh", "Rh", "Rh", "Si", "Si", "Si", "Rh", "Rh", "Rh", "Si", "Si", "Si", "Si", "Si", "Si", "Si", "Si", "Si", "Rh", "Rh", "Rh", "Rh", "Rh", "Rh", "Rh", "Rh", "Rh", "Si", "Si", "Si", "Rh", "Rh", "Rh", "Si", "Si", "Si", "Si", "Si", "Si", "Si", "Si", "Si", "Rh", "Rh", "Rh", "Rh", "Rh", "Rh", "Rh", "Rh", "Rh", "Si", "Si", "Si", "Rh", "Rh", "Rh", "Si", "Si", "Si", "Cu", "Cu", "Cu", "Cu", "Cu", "Cu", "Cu", "Au", "Au", "Au", "Au", "Au", "Au", "Au", "Cu", "Cu", "Cu", "Cu", "Cu", "Cu", "Cu", "Au", "Au", "Au", "Au", "Au", "Au", "Au", "Cu", "Cu", "Cu", "Cu", "Cu", "Cu", "Cu", "Au", "Au", "Au", "Au", "Au", "Au", "Au", "Cu", "Cu", "Cu", "Cu", "Cu", "Cu", "Cu", "Au", "Au", "Au", "Au", "Au", "Au", "Au"], "positions_angstrom": [[-1.767, 3.009, 5.5], [-8.374, 3.009, 5.5], [-14.982, 3.009, 5.5], [-4.385, 3.988, 6.058], [-10.993, 3.988, 6.058], [-17.601, 3.988, 6.058], [-2.353, 0.662, 6.05], [-8.96, 0.662, 6.05], [-15.568, 0.662, 6.05], [-4.891, 1.703, 6.742], [-11.499, 1.703, 6.742], [-18.107, 1.703, 6.742], [-0.014, 3.955, 6.918], [-6.622, 3.955, 6.918], [-13.23, 3.955, 6.918], [-0.556, 1.567, 7.457], [-7.163, 1.567, 7.457], [-13.771, 1.567, 7.457], [-2.608, 3.029, 7.741], [-9.216, 3.029, 7.741], [-15.824, 3.029, 7.741], [-3.304, 0.719, 8.247], [-9.912, 0.719, 8.247], [-16.52, 0.719, 8.247], [-4.988, 3.056, 8.676], [-11.595, 3.056, 8.676], [-18.203, 3.056, 8.676], [-1.038, 3.922, 9.295], [-7.646, 3.922, 9.295], [-14.253, 3.922, 9.295], [-5.649, 0.64, 9.315], [-12.257, 0.64, 9.315], [-18.864, 0.64, 9.315], [-1.652, 1.622, 9.936], [-8.26, 1.622, 9.936], [-14.868, 1.622, 9.936], [-3.32, 3.955, 10.323], [-9.924, 3.952, 10.314], [-16.54, 3.943, 10.319], [-3.919, 1.581, 10.932], [-10.518, 1.576, 10.925], [-17.135, 1.571, 10.946], [-5.937, 2.991, 10.946], [-12.543, 2.981, 10.938], [-19.156, 2.988, 10.972], [-19.8, 0.703, 11.586], [-6.592, 0.72, 11.573], [-13.203, 0.708, 11.563], [-1.656, 3.084, 11.992], [-8.25, 3.077, 11.988], [-14.87, 3.048, 12.0], [-4.411, 3.915, 12.688], [-10.988, 3.904, 12.686], [-17.606, 3.874, 12.744], [-2.334, 0.721, 12.557], [-8.926, 0.707, 12.544], [-15.566, 0.676, 12.552], [-4.989, 1.628, 13.32], [-11.553, 1.621, 13.278], [-18.198, 1.609, 13.34], [-0.045, 3.998, 13.6], [-6.647, 4.013, 13.56], [-13.236, 4.003, 13.54], [-0.65, 1.625, 14.185], [-7.194, 1.618, 14.287], [-13.713, 1.597, 14.248], [-2.697, 3.051, 14.209], [-9.226, 3.012, 14.202], [-15.793, 2.936, 14.25], [-3.343, 0.735, 14.738], [-9.887, 0.736, 14.716], [-16.514, 0.655, 14.705], [0.012, 6.833, 16.414], [-2.708, 6.725, 16.614], [-5.635, 6.424, 16.139], [-8.404, 6.468, 16.413], [-11.574, 6.709, 15.961], [-14.205, 6.77, 16.461], [-17.087, 6.818, 16.502], [-1.367, 9.116, 16.319], [-4.338, 8.73, 16.515], [-7.106, 8.788, 16.388], [-9.99, 8.722, 16.689], [-12.792, 9.076, 16.368], [-15.562, 9.001, 16.685], [-18.416, 9.122, 16.251], [0.004, 8.472, 18.593], [-2.795, 8.469, 18.677], [-5.707, 8.466, 18.707], [-8.446, 8.506, 18.752], [-11.416, 8.576, 18.779], [-14.1, 8.564, 18.758], [-17.095, 8.524, 18.722], [-1.4, 6.093, 18.733], [-4.279, 6.128, 18.645], [-7.073, 6.12, 18.637], [-9.93, 6.22, 18.604], [-12.722, 6.225, 18.606], [-15.577, 6.219, 18.717], [-18.425, 6.153, 18.674], [-0.01, 5.636, 20.91], [-2.842, 5.636, 20.91], [-5.674, 5.636, 20.91], [-8.506, 5.636, 20.91], [-11.338, 5.636, 20.91], [-14.17, 5.636, 20.91], [-17.001, 5.636, 20.91], [-1.426, 7.973, 20.91], [-4.258, 7.973, 20.91], [-7.09, 7.973, 20.91], [-9.922, 7.973, 20.91], [-12.754, 7.973, 20.91], [-15.586, 7.973, 20.91], [-18.417, 7.973, 20.91], [-0.01, 7.475, 23.126], [-2.842, 7.475, 23.126], [-5.674, 7.475, 23.126], [-8.506, 7.475, 23.126], [-11.338, 7.475, 23.126], [-14.17, 7.475, 23.126], [-17.001, 7.475, 23.126], [-1.426, 5.139, 23.126], [-4.258, 5.139, 23.126], [-7.09, 5.139, 23.126], [-9.922, 5.139, 23.126], [-12.754, 5.139, 23.126], [-15.586, 5.139, 23.126], [-18.417, 5.139, 23.126]]}, "structure_relaxed_by_DFT": {"cell_angstrom": [[0.0, 4.672, 0.0], [-19.824, 0.0, 0.0], [0.0, 0.0, 28.626]], "elements": ["Si", "Si", "Si", "Si", "Si", "Si", "Rh", "Rh", "Rh", "Rh", "Rh", "Rh", "Rh", "Rh", "Rh", "Si", "Si", "Si", "Rh", "Rh", "Rh", "Si", "Si", "Si", "Si", "Si", "Si", "Si", "Si", "Si", "Rh", "Rh", "Rh", "Rh", "Rh", "Rh", "Rh", "Rh", "Rh", "Si", "Si", "Si", "Rh", "Rh", "Rh", "Si", "Si", "Si", "Si", "Si", "Si", "Si", "Si", "Si", "Rh", "Rh", "Rh", "Rh", "Rh", "Rh", "Rh", "Rh", "Rh", "Si", "Si", "Si", "Rh", "Rh", "Rh", "Si", "Si", "Si", "Cu", "Cu", "Cu", "Cu", "Cu", "Cu", "Cu", "Au", "Au", "Au", "Au", "Au", "Au", "Au", "Cu", "Cu", "Cu", "Cu", "Cu", "Cu", "Cu", "Au", "Au", "Au", "Au", "Au", "Au", "Au", "Cu", "Cu", "Cu", "Cu", "Cu", "Cu", "Cu", "Au", "Au", "Au", "Au", "Au", "Au", "Au", "Cu", "Cu", "Cu", "Cu", "Cu", "Cu", "Cu", "Au", "Au", "Au", "Au", "Au", "Au", "Au"], "positions_angstrom": [[-1.767, 3.009, 5.5], [-8.374, 3.009, 5.5], [-14.982, 3.009, 5.5], [-4.385, 3.988, 6.058], [-10.993, 3.988, 6.058], [-17.601, 3.988, 6.058], [-2.353, 0.662, 6.05], [-8.96, 0.662, 6.05], [-15.568, 0.662, 6.05], [-4.891, 1.703, 6.742], [-11.499, 1.703, 6.742], [-18.107, 1.703, 6.742], [-0.014, 3.955, 6.918], [-6.622, 3.955, 6.918], [-13.23, 3.955, 6.918], [-0.556, 1.567, 7.457], [-7.163, 1.567, 7.457], [-13.771, 1.567, 7.457], [-2.608, 3.029, 7.741], [-9.216, 3.029, 7.741], [-15.824, 3.029, 7.741], [-3.304, 0.719, 8.247], [-9.912, 0.719, 8.247], [-16.52, 0.719, 8.247], [-4.988, 3.056, 8.676], [-11.595, 3.056, 8.676], [-18.203, 3.056, 8.676], [-1.038, 3.922, 9.295], [-7.646, 3.922, 9.295], [-14.253, 3.922, 9.295], [-5.649, 0.64, 9.315], [-12.257, 0.64, 9.315], [-18.864, 0.64, 9.315], [-1.652, 1.622, 9.936], [-8.26, 1.622, 9.936], [-14.868, 1.622, 9.936], [-3.321, 3.952, 10.327], [-9.926, 3.945, 10.317], [-16.538, 3.939, 10.338], [-3.915, 1.581, 10.933], [-10.518, 1.573, 10.917], [-17.138, 1.571, 10.948], [-5.94, 2.992, 10.927], [-12.548, 2.982, 10.926], [-19.168, 2.996, 10.944], [-19.8, 0.701, 11.577], [-6.591, 0.716, 11.558], [-13.199, 0.701, 11.558], [-1.643, 3.079, 11.988], [-8.244, 3.062, 11.975], [-14.852, 3.053, 11.994], [-4.404, 3.917, 12.665], [-10.978, 3.898, 12.662], [-17.588, 3.877, 12.711], [-2.318, 0.712, 12.546], [-8.922, 0.692, 12.536], [-15.526, 0.691, 12.544], [-4.984, 1.626, 13.27], [-11.541, 1.61, 13.244], [-18.176, 1.603, 13.276], [-0.027, 4.005, 13.582], [-6.644, 4.014, 13.526], [-13.208, 4.004, 13.531], [-0.622, 1.628, 14.163], [-7.179, 1.609, 14.246], [-13.704, 1.597, 14.208], [-2.695, 3.047, 14.179], [-9.223, 2.992, 14.178], [-15.782, 2.95, 14.229], [-3.357, 0.727, 14.714], [-9.897, 0.715, 14.698], [-16.512, 0.667, 14.682], [0.001, 6.787, 16.39], [-2.69, 6.694, 16.565], [-5.591, 6.394, 16.08], [-8.377, 6.448, 16.364], [-11.568, 6.694, 15.948], [-14.198, 6.76, 16.41], [-17.118, 6.807, 16.443], [-1.366, 9.074, 16.272], [-4.306, 8.698, 16.498], [-7.076, 8.763, 16.32], [-9.967, 8.696, 16.653], [-12.794, 9.056, 16.326], [-15.584, 8.977, 16.649], [-18.425, 9.099, 16.19], [0.016, 8.47, 18.512], [-2.771, 8.47, 18.61], [-5.72, 8.502, 18.643], [-8.426, 8.546, 18.682], [-11.418, 8.615, 18.707], [-14.088, 8.6, 18.684], [-17.108, 8.535, 18.652], [-1.395, 6.079, 18.663], [-4.281, 6.157, 18.563], [-7.066, 6.148, 18.557], [-9.926, 6.263, 18.505], [-12.715, 6.256, 18.521], [-15.576, 6.251, 18.623], [-18.424, 6.156, 18.6], [-0.007, 5.631, 20.804], [-2.839, 5.631, 20.804], [-5.671, 5.631, 20.804], [-8.502, 5.631, 20.804], [-11.334, 5.631, 20.804], [-14.166, 5.631, 20.804], [-16.998, 5.631, 20.804], [-1.423, 7.967, 20.804], [-4.255, 7.967, 20.804], [-7.087, 7.967, 20.804], [-9.918, 7.967, 20.804], [-12.75, 7.967, 20.804], [-15.582, 7.967, 20.804], [-18.414, 7.967, 20.804], [-0.007, 7.47, 23.02], [-2.839, 7.47, 23.02], [-5.671, 7.47, 23.02], [-8.502, 7.47, 23.02], [-11.334, 7.47, 23.02], [-14.166, 7.47, 23.02], [-16.998, 7.47, 23.02], [-1.423, 5.133, 23.02], [-4.255, 5.133, 23.02], [-7.087, 5.133, 23.02], [-9.918, 5.133, 23.02], [-12.75, 5.133, 23.02], [-15.582, 5.133, 23.02], [-18.414, 5.133, 23.02]]}, "run_times": ["search of a film's placings with PET-MAD (128 atoms): 68 s on 16 vCPUs (AMD EPYC).", "r²SCAN+rVV10 relaxation of a slab, 5 runs (56 to 128 atoms): 139 to 637 s each on 16 vCPUs (AMD EPYC, Intel Xeon)."]}